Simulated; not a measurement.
{"formula": "MnSc2HfS6", "space_group": "R3", "property": "lattice thermal conductivity", "of": {"temperature_K": 300}, "method": {"name": "the phonons' Boltzmann equation with three-phonon, four-phonon and isotope scattering but none by spins, and wave-like tunnelling between branches, on forces from r²SCAN", "program": "The DFT code, phono3py 4.13 and FourPhonon 1.3, with our own scripts for the force constants", "known_error": "In our test of r²SCAN near 300 K on 44 crystals that are bonded in three dimensions, it lay typically 13% above single crystals' measured values and 50% above polycrystals', and one in ten was off by a factor of 2. None of those was a metal or a magnet, or held hydrogen."}, "notes": ["The crystal is taken as perfectly ordered, and any mixing of its elements on one kind of site, as in a solid solution, would usually lower the conductivity, and greatly if their masses differ widely.", "The conductivity is a mean over directions, for the perfect lattice as it is at 0 K, whether or not that survives to this temperature.", "The force constants were fitted to the forces in 70 randomly displaced supercells, with Born charges found by perturbation theory with PBEsol+U, on the crystal as relaxed in that, with a U of 3.9 eV on Mn.", "The forces are those of the antiferromagnetic state that was calculated, at 0 K. Heat that the spins carry is left out, and so is their scattering of phonons. That scattering would lower the lattice's part, above all where the spins are disordered. In our test at 300 K, MnF₂, MnO and MnTe, and NiO and Fe₂O₃ with a U, came out at 0.7 to 1.4 times their measured conductivities, but Cr₂O₃ at 3.4 times.", "The strongest bonds set the cubic forces' share, which says little of a loosely held atom.", "The carriers' medians are weighted by the heat that each mode carries, and that of the free path needn't be the product of the other two. These medians follow whichever modes still carry the heat, so more scattering can raise them.", "Branches are counted from the lowest at each wavevector.", "The phonons' mesh has 1,089 wavevectors, and a listed mode's share of the heat is that of all its equivalent wavevectors together. The modes nearest Γ also stand for the longer waves that the mesh misses, so their shares, and those of the lowest frequencies, depend on the mesh.", "Tunnelling between branches is in the conductivity, and is left out of the shares of the heat and of the medians.", "An element's sites are numbered in the order in which the structure lists them.", "The heat capacity and the diffusivity too are the vibrations' alone.", "Wavevectors q are in the reciprocal axes of the conventional cell.", "The values leave out spin–orbit coupling.", "The remaining notes are on the crystal's structure and ground state.", "r²SCAN can choose the wrong magnetic order, or give one to a crystal that really has none."], "caution": "The crystal's structure or ground state is in some doubt; see the notes after the results.", "structure": {"cell": {"a": 6.414, "c": 17.565}, "sites": [["Mn", "3a", 0, 0, 0], ["Sc", "3a", 0, 0, 0.1947], ["Sc", "3a", 0, 0, 0.6974], ["Hf", "3a", 0, 0, 0.5062], ["S", "9b", -0.0024, 0.3073, 0.6007], ["S", "9b", 0.0095, 0.6916, 0.1005]], "relaxed_in": "r²SCAN", "starting_structure": "a calculated one from the Alexandria database"}, "values": {"conductivity_W_per_m_K": 2.6, "conductivity_by_axis_W_per_m_K": {"a": 2.4, "b": 2.4, "c": 2.9}, "isotopically_pure_conductivity_W_per_m_K": 2.6, "conductivity_in_100_nm_grains_W_per_m_K": 1.8, "conductivity_by_axis_within_one_100_nm_grain_W_per_m_K": {"a": 1.7, "b": 1.7, "c": 2.0}, "frequency_below_which_heat_is_carried_in_100_nm_grains_cm-1": {"50%": 56, "90%": 206}, "percent_of_heat_by_the_lowest_three_branches_in_100_nm_grains": 71, "lattice_thermal_diffusivity_mm2_per_s": 1.4, "isochoric_heat_capacity_MJ_per_m3_K": 1.81, "heat_carriers": {"median_free_path_nm": 37, "median_speed_km_per_s": 2.6, "median_lifetime_ps": 12, "percent_of_heat_capacity_that_carries_half_the_heat": 0.49}, "frequency_below_which_heat_is_carried_cm-1": {"50%": 44, "90%": 159}, "percent_of_heat_by_frequency_cm-1": {"0 to 25": 19, "25 to 50": 39, "50 to 75": 20, "75 to 100": 3, "100 to 125": 3, "125 to 150": 3, "150 to 175": 3, "175 to 200": 2, "200 to 225": 4, "over 225": 3}, "percent_of_heat_by_branch": {"1": 29, "2": 26, "3": 26, "4": 1, "5": 1, "6": 2, "7 to 30": 16}, "modes_that_carry_the_most_heat": [{"branch": 3, "at": "q = (1/11, 0, 0)", "equivalent_wavevectors": 6, "frequency_cm-1": 30, "speed_km_per_s": 5.4, "lifetime_ps": 36, "percent_of_heat": 8.1}, {"branch": 2, "at": "q = (0, 1/11, 1/3)", "equivalent_wavevectors": 6, "frequency_cm-1": 24, "speed_km_per_s": 2.8, "lifetime_ps": 70, "percent_of_heat": 4.2}, {"branch": 3, "at": "q = (0, 0, 1/3)", "equivalent_wavevectors": 2, "frequency_cm-1": 35, "speed_km_per_s": 5.4, "lifetime_ps": 41, "percent_of_heat": 4.2}, {"branch": 1, "at": "q = (1/11, 0, 1/3)", "equivalent_wavevectors": 6, "frequency_cm-1": 23, "speed_km_per_s": 2.7, "lifetime_ps": 72, "percent_of_heat": 4.1}, {"branch": 1, "at": "q = (1/11, 0, 0)", "equivalent_wavevectors": 6, "frequency_cm-1": 15, "speed_km_per_s": 2.8, "lifetime_ps": 56, "percent_of_heat": 3.5}, {"branch": 2, "at": "q = (1/11, 0, 0)", "equivalent_wavevectors": 6, "frequency_cm-1": 17, "speed_km_per_s": 3.0, "lifetime_ps": 46, "percent_of_heat": 3.1}, {"branch": 1, "at": "q = (0, 1/11, 1/3)", "equivalent_wavevectors": 6, "frequency_cm-1": 23, "speed_km_per_s": 2.7, "lifetime_ps": 45, "percent_of_heat": 2.6}, {"branch": 3, "at": "q = (1/11, 0, 1/3)", "equivalent_wavevectors": 6, "frequency_cm-1": 46, "speed_km_per_s": 5.1, "lifetime_ps": 12, "percent_of_heat": 2.5}], "heat_capacity_weighted_anharmonic_linewidth_percent_of_frequency": 2.7, "cubic_forces_at_classical_thermal_displacements_percent_of_harmonic": 19, "four_phonon_percent_of_heat_carrying_phonons_scattering": 6, "tunnelling_percent_of_conductivity": 11}, "ground_state": {"method": "r²SCAN", "program": "dft", "energy_above_hull_meV_per_atom": 57, "magnetic_order": "antiferromagnetic"}, "notes_on_the_results": {"notes": ["The conductivity would be 6% higher without four-phonon scattering, and unchanged in the relaxation-time approximation.", "Our own correction for the longest sound waves, which phono3py's mesh samples poorly, gives 14% of the conductivity.", "The grains' walls are taken to scatter every phonon. The conductivity in grains includes 0.28 W/(m K) of tunnelling, which was calculated again with the walls' scattering added to the modes' widths. The values by axis within one grain include tunnelling.", "Tunnelling isn't calculated again for the mean values without four-phonon scattering and with one isotope of each element, but is held at 0.28 W/(m K).", "By the fitted force constants, the lowest optical mode at Γ is 98 cm⁻¹, moving the atoms mostly along c, with 33% of its kinetic energy on Hf, 29% on Mn, 22% on Sc (19% on Sc1) and 16% on S; and the lowest mode of the waves that double the cell, at q = (1/2, 0, 1/2), is 62 cm⁻¹, moving the atoms mostly perpendicular to c, with 65% of its kinetic energy on Hf, 19% on S and 13% on Sc. A mode can be low because its atoms are heavy, so these shares needn't show which atom is held most loosely.", "A separate calculation of its harmonic spectrum, by frozen waves, found no imaginary mode at its own wavevectors.", "The remaining notes are on the crystal's structure and ground state.", "Without a U, the gap in r²SCAN of a compound with moments on an open d shell can be several times too narrow."]}, "run_times": {"this_property": ["Drawing of randomly displaced supercells: 2 s on 4 vCPUs (AMD EPYC).", "r²SCAN single point, 74 runs (spin-polarised): from 20 s (60 atoms, 6 k-points) to 96 s (100 atoms, 2×2×2 k-mesh) on 16 vCPUs (AMD EPYC), summing to 55 min.", "PBEsol+U single point (20 atoms, 32 k-points, spin-polarised): 16 s on 4 vCPUs (AMD EPYC).", "PBEsol+U single point (20 atoms, 108 k-points, spin-polarised): 13 s on 16 vCPUs (AMD EPYC).", "PBEsol+U relaxation (20 atoms, 32 k-points, spin-polarised, 6 steps): 18 s on 16 vCPUs (AMD EPYC).", "PBEsol+U single point with band energies, 3 runs (20 atoms, 108 k-points, spin-polarised): from 16 s (bands at 27 k-points) to 32 s (bands at 50 k-points) on 16 vCPUs (AMD EPYC), summing to 78 s.", "PBEsol+U DFPT permittivity and Born charges with their ground state (20 atoms, 49 k-points, further k-points of its own for the field's response, spin-polarised): 77 s on 16 vCPUs (AMD EPYC).", "phono3py and FourPhonon, phonon Boltzmann transport with three-phonon scattering and randomly sampled four-phonon processes, after a fit of force constants to given forces (10 atoms, 1,089 three-phonon q-points): 4.3 min on 16 vCPUs (AMD EPYC).", "Together these used 17 vCPU-hours."]}}